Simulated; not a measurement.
{"formula": "Rb2Al2O(BO3)2", "space_group": "P2_1/c", "property": "elastic stiffness", "method": {"name": "r²SCAN, from the stresses under strains of about 1% with the atoms relaxed, at 0 K", "program": "dft", "known_error": "In our tests of r²SCAN on semiconductors and insulators without moments, the bulk modulus was typically 6% from the measured one (167 crystals), and the shear modulus 4%, mostly too high (57)."}, "notes": ["The constants are the independent ones, in Voigt's notation, with x along a and y in the plane of a and b.", "The first three moduli are a polycrystal's, as Hill's means of Reuss's and Voigt's bounds, and they give the sound speeds and the Debye temperature. The hydrostatic bulk modulus is a single crystal's, in the limit of zero pressure. The minimum conductivity is Cahill's estimate of what vibrations alone would carry in the same solid fully disordered, at high temperature, and isn't the crystal's.", "An elastically stable crystal can still have unstable vibrations.", "The remaining notes are on the crystal's structure and ground state.", "The gap in r²SCAN is typically 20 to 30% too narrow, by our tests."], "caution": "Some of these results are doubtful; see the notes after them.", "structure": {"cell": {"a": 8.862, "b": 7.586, "c": 11.869, "beta": 103.67}, "sites": [["Rb", "4e", 0.0329, 0.1407, 0.1255], ["Rb", "4e", 0.454, 0.6322, 0.8529], ["Al", "4e", 0.1858, 0.5819, 0.1347], ["Al", "4e", 0.3427, 0.1242, 0.8787], ["B", "4e", 0.1564, 0.0869, 0.4104], ["B", "4e", 0.3163, 0.615, 0.5625], ["O", "4e", 0.0066, 0.0366, 0.3615], ["O", "4e", 0.1999, 0.6912, 0.6051], ["O", "4e", 0.2323, 0.038, 0.5201], ["O", "4e", 0.2359, 0.1804, 0.3436], ["O", "4e", 0.2799, 0.0339, 0.9966], ["O", "4e", 0.3105, 0.521, 0.2636], ["O", "4e", 0.4613, 0.689, 0.5862]], "relaxed_in": "r²SCAN", "starting_structure": "a measured one from the Crystallography Open Database"}, "values": {"bulk_modulus_GPa": 38.5, "shear_modulus_GPa": 16.8, "young_modulus_GPa": 44.1, "poisson_ratio": 0.31, "elastically_stable": true, "elastic_constants_GPa": {"C11": 74.2, "C12": 34.6, "C13": 22.6, "C22": 59.2, "C23": 29.2, "C33": 60.3, "C44": 27.5, "C55": 15.7, "C66": 19.3, "C15": 13.5, "C25": -2.1, "C35": 8.8, "C46": -9.1}, "density_g_per_cm3": 3.07, "hydrostatic_bulk_modulus_GPa": 36.4, "bulk_modulus_bounds_GPa": [36.4, 40.7], "shear_modulus_bounds_GPa": [14.0, 19.7], "universal_anisotropy_index": 2.1, "bulk_over_shear_modulus": 2.29, "young_moduli_along_x_y_z_GPa": [39.7, 28.7, 39.4], "linear_compressibilities_along_x_y_z_per_TPa": [10.8, 3.51, 13.2], "longitudinal_sound_speed_km_per_s": 4.46, "transverse_sound_speed_km_per_s": 2.34, "mean_sound_speed_km_per_s": 2.62, "debye_temperature_K": 317, "minimum_lattice_thermal_conductivity_W_per_m_K": 0.84}, "ground_state": {"method": "r²SCAN", "program": "dft", "energy_above_hull_meV_per_atom": 0, "magnetic_order": "none"}, "notes_on_the_results": {"notes": ["The crystal is so anisotropic that its polycrystal's shear modulus, and what follows from that, is only a rough guide."]}, "run_times": {"this_property": ["r²SCAN relaxation in a fixed cell for the elastic constants, 9 runs (52 atoms, 24 k-points): from 24 s (2 steps) to 72 s (6 steps) on 16 vCPUs (AMD EPYC), summing to 7.1 min."]}}